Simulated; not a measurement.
{"formula": "RbBe2P3O10", "space_group": "C2/c", "property": "dielectric response", "method": {"name": "r²SCAN perturbation theory, at 0 K", "program": "dft", "known_error": "In our tests against measurements, in r²SCAN, electronic permittivities of main-group and closed-shell compounds were typically 4% too high (65 crystals), and static ones under 20 were 4% off (85, mostly measured at room temperature)."}, "notes": ["The indices and the reflectance, at normal incidence, hold well below the gap and above the vibrations, and the polarisability is by Clausius and Mossotti's relation. A single permittivity is a mean over directions, and the single index and the reflectance follow from the mean electronic permittivity. The principal indices are listed lowest first, and the birefringence is their spread.", "Tensors have x along a and y in the plane of a and b, and a Born tensor is that of the atom at its site's listed position, with a row for each direction of the field. An element's sites are numbered in the structure's order.", "The listed frequencies are harmonic, at Γ and transverse, with each degenerate set given once. Stability away from Γ wasn't calculated.", "The remaining notes are on the crystal's structure and ground state.", "The gap in r²SCAN is typically 20 to 30% too narrow, by our tests."], "values": {"static_permittivity": 5.17, "electronic_permittivity": 2.3, "ionic_permittivity": 2.87, "refractive_index": 1.52, "principal_refractive_indices": [1.503, 1.522, 1.523], "birefringence": 0.02, "reflectance_below_the_gap": 0.042, "electronic_polarisability_Å3_per_formula_unit": 15.3, "static_permittivity_tensor": [[6.07, 0, -0.25], [0, 4.7, 0], [-0.25, 0, 4.72]], "electronic_permittivity_tensor": [[2.32, 0, 0.01], [0, 2.32, 0], [0.01, 0, 2.26]], "born_charges_e": [{"site": "Rb", "mean": 1.28, "tensor": [[1.29, 0, 0.03], [0, 1.31, 0], [0.06, 0, 1.24]]}, {"site": "Be", "mean": 2.0, "tensor": [[1.82, 0.38, 0.05], [0.28, 2.07, -0.07], [0.07, -0.19, 2.1]]}, {"site": "P1", "mean": 3.23, "tensor": [[3.95, 0, 0.03], [0, 3.17, 0], [0.54, 0, 2.58]]}, {"site": "P2", "mean": 3.34, "tensor": [[3.36, -0.45, -0.02], [-0.36, 3.44, 0.24], [-0.31, 0.03, 3.21]]}, {"site": "O1", "mean": -1.57, "tensor": [[-2.19, 0.95, -0.06], [0.81, -1.47, -0.06], [-0.15, -0.02, -1.07]]}, {"site": "O2", "mean": -1.44, "tensor": [[-1.77, -0.16, -0.52], [-0.24, -1.28, -0.32], [-0.55, -0.23, -1.27]]}, {"site": "O3", "mean": -1.53, "tensor": [[-1.11, -0.17, 0.12], [-0.27, -1.51, 0.39], [0.26, 0.49, -1.96]]}, {"site": "O4", "mean": -1.58, "tensor": [[-1.42, 0.66, 0.53], [0.6, -1.69, -0.53], [0.44, -0.45, -1.63]]}, {"site": "O5", "mean": -1.47, "tensor": [[-1.32, -0.21, -0.13], [-0.13, -1.8, -0.49], [-0.05, -0.42, -1.28]]}], "infrared_active_frequencies_cm-1": [54, 79, 91, 106, 108, 168, 182, 235, 253, 265, 273, 307, 308, 324, 362, 369, 377, 442, 443, 467, 477, 497, 497, 538, 551, 618, 627, 678, 693, 718, 725, 756, 791, 811, 825, 907, 977, 1061, 1093, 1135, 1152, 1155, 1191, 1227, 1266], "permittivity_that_each_adds": [0.69, 0.38, 0.31, 0.03, 0.0, 0.0, 0.01, 0.0, 0.01, 0.0, 0.0, 0.0, 0.02, 0.0, 0.02, 0.0, 0.03, 0.01, 0.03, 0.11, 0.01, 0.1, 0.03, 0.01, 0.06, 0.0, 0.02, 0.26, 0.01, 0.1, 0.0, 0.14, 0.05, 0.01, 0.01, 0.09, 0.05, 0.0, 0.03, 0.01, 0.09, 0.07, 0.01, 0.0, 0.03], "other_optical_frequencies_cm-1": [35, 52, 69, 74, 95, 106, 137, 149, 155, 198, 223, 230, 247, 265, 266, 293, 318, 358, 369, 383, 447, 454, 481, 486, 502, 506, 515, 539, 604, 625, 662, 695, 719, 730, 779, 805, 808, 841, 904, 981, 1058, 1099, 1128, 1139, 1148, 1182, 1191, 1289], "highest_polar_longitudinal_frequency_cm-1": 1307}, "structure": {"cell": {"a": 12.213, "b": 8.715, "c": 8.956, "beta": 117.4}, "sites": [["Rb", "4e", 0, 0.2001, 0.25], ["Be", "8f", 0.2438, 0.0438, 0.0623], ["P", "4e", 0, 0.6188, 0.25], ["P", "8f", 0.1828, 0.1849, 0.7467], ["O", "8f", 0.0486, 0.2709, 0.6523], ["O", "8f", 0.106, 0.4727, 0.8763], ["O", "8f", 0.1707, 0.0675, 0.8625], ["O", "8f", 0.1955, 0.115, 0.6018], ["O", "8f", 0.2246, 0.1893, 0.1629]], "relaxed_in": "r²SCAN", "starting_structure": "a measured one from the Crystallography Open Database"}, "ground_state": {"method": "r²SCAN", "program": "dft", "energy_above_hull_meV_per_atom": 0, "magnetic_order": "none"}, "notes_on_the_results": {"notes": ["Of the 2.87 that the ions add to the mean permittivity, 0.69 comes from the vibration at 54 cm⁻¹ (kinetic energy 73% Rb and 17% O), 0.38 from that at 79 cm⁻¹ (75% Rb and 16% O) and 0.31 from that at 91 cm⁻¹ (76% Rb and 15% O). The polar vibrations' mean frequency, weighted by what each adds and taken over inverse squares, is 91 cm⁻¹.", "The lowest optical vibration's kinetic energy is 44% O, 35% Rb and 20% P, and the highest one's 57% O and 43% P.", "The structure's symmetry forbids piezoelectricity."]}, "run_times": {"this_property": ["r²SCAN DFPT Γ-point phonons, permittivity and Born charges with their ground state (32 atoms, 3×3×3 k-mesh, further k-points of its own for the field's response): 52 s on 16 vCPUs (AMD EPYC)."]}}